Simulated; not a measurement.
{"formula": "TiGeSe3", "space_group": "Pnma", "property": "effective masses", "method": {"name": "r²SCAN+rVV10 without spin–orbit coupling or phonons, as the bare bands' conductivity masses, averaged over each edge's carriers at 300 K", "program": "The DFT code and BoltzTraP2 26.3.1"}, "notes": ["A carrier's mass is the harmonic mean over directions.", "The distance to the next band is the least at one k-point, among the states within 0.1 eV of the edge.", "Coordinates of k are in the reciprocal axes of the conventional cell."], "caution": "Some of these results are doubtful; see the notes after them.", "structure": {"cell": {"a": 9.39, "b": 3.619, "c": 13.958}, "sites": [["Ti", "4c", 0.1517, 0.25, 0.047], ["Ge", "4c", 0.0739, 0.25, 0.6571], ["Se", "4c", 0.0171, 0.25, 0.8898], ["Se", "4c", 0.1764, 0.25, 0.4872], ["Se", "4c", 0.2615, 0.25, 0.2154]], "relaxed_in": "r²SCAN+rVV10", "starting_structure": "a calculated one from the Alexandria database"}, "values": {"electron_mass_mₑ": 0.75, "electron_masses_by_direction_mₑ": {"along b": 0.29, "along a": 2.4, "along c": 6.9}, "electron_density_of_states_mass_mₑ": 2.1, "effective_density_of_conduction_states_at_300_K_per_cm3": 7.9e+19, "conduction_bottom_at": "zone-boundary point k = (0.5, 0, 0)", "distance_to_the_next_conduction_band_eV": 0.0, "hole_mass_mₑ": 0.8, "hole_masses_by_direction_mₑ": {"along b": 0.5, "along a": 0.71, "along c": 3.2}, "hole_density_of_states_mass_mₑ": 1.6, "effective_density_of_valence_states_at_300_K_per_cm3": 5.2e+19, "valence_top_at": "near k = (0.25, 0, 0)", "distance_to_the_next_valence_band_eV": 0.0}, "ground_state": {"method": "r²SCAN+rVV10", "program": "dft", "energy_above_hull_meV_per_atom": 10, "magnetic_order": "none"}, "notes_on_the_results": {"notes": ["Two bands meet at the conduction bottom, to within 5 meV.", "The gap of these bands, 0.21 eV, is well under HSE06's with spin–orbit coupling, 0.56, so a light band's mass is probably too light.", "The remaining notes are on the crystal's structure and ground state.", "In r²SCAN+rVV10, a gap as narrow as this crystal's is often half the real one, or less."], "on_the_method": {"known_error": "These bands' gap is far from HSE06's, which our tests don't cover, and a light band's mass can then be off by a factor of two or more."}}, "run_times": {"this_property": ["r²SCAN+rVV10 single point with band energies, 7 runs (20 atoms, 60 k-points): from 8 s (bands at 2 k-points) to 61 s (bands at 238 k-points) on 16 vCPUs (AMD EPYC), summing to 4.2 min.", "BoltzTraP2, band interpolation and Boltzmann transport (20 atoms, 9 bands, 626 irreducible k-points): 17 s on 4 vCPUs (AMD EPYC).", "Together these used 68 vCPU-minutes."]}}